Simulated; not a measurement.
{"formula": "Sr2Cu15Ga2", "space_group": "R-3m", "property": "electric field gradients and quadrupole couplings", "method": {"name": "r²SCAN", "program": "dft", "known_error": "In our tests on 74 crystals, 83 quadrupole couplings of various elements lay typically 10% from the measured ones, and within 25% four times in five, though small ones can be far off."}, "notes": ["The gradients are for atoms at rest. Vzz is the tensor's principal value of largest size. A coupling is the size of eQVzz/h, for the isotope's tabulated quadrupole moment Q (Stone, IAEA, INDC(NDS)-0833, 2021). A site's number counts its element's sites in the structure's order."], "caution": "Some of these results are doubtful; see the notes after them.", "values": {"sites": {"Sr": {"Vzz_1e21_V_per_m2": 2.57, "asymmetry": 0.0, "isotope": "87Sr", "quadrupole_coupling_size_MHz": 18.9, "highest_NQR_line_MHz": 3.15}, "Cu1": {"Vzz_1e21_V_per_m2": -3.01, "asymmetry": 0.8, "Vzz_axis": "at right angles to c", "isotope": "63Cu", "quadrupole_coupling_size_MHz": 16.0, "highest_NQR_line_MHz": 8.83}, "Cu2": {"Vzz_1e21_V_per_m2": -3.87, "asymmetry": 0.07, "Vzz_axis": "at 24° to its shortest bond (to Cu)", "isotope": "63Cu", "quadrupole_coupling_size_MHz": 20.6, "highest_NQR_line_MHz": 10.3}, "Cu3": {"Vzz_1e21_V_per_m2": -4.48, "asymmetry": 0.63, "Vzz_axis": "at right angles to c", "isotope": "63Cu", "quadrupole_coupling_size_MHz": 23.8, "highest_NQR_line_MHz": 12.7}, "Ga": {"Vzz_1e21_V_per_m2": -2.93, "asymmetry": 0.0, "isotope": "69Ga", "quadrupole_coupling_size_MHz": 12.1, "highest_NQR_line_MHz": 6.05}}}, "structure": {"cell": {"a": 8.675, "c": 12.613}, "sites": [["Sr", "6c", 0, 0, 0.3495], ["Cu", "9d", 0.5, 0, 0.5], ["Cu", "18f", 0.2924, 0, 0], ["Cu", "18h", 0.1623, 0.8377, 0.1772], ["Ga", "6c", 0, 0, 0.1001]], "relaxed_in": "r²SCAN", "starting_structure": "a calculated one from the Alexandria database"}, "ground_state": {"method": "r²SCAN", "program": "dft", "energy_above_hull_meV_per_atom": 66, "magnetic_order": "none"}, "notes_on_the_results": {"notes": ["By Löwdin's projections, Cu1's d orbitals hold 9.76 electrons, and dxy + dx²−y² − (dxz + dyz)/2 − dz² is 0.00, with z along the axis of Vzz; Cu2's d orbitals hold 9.78 electrons, and dxy + dx²−y² − (dxz + dyz)/2 − dz² is +0.01, with z along the axis of Vzz; Cu3's d orbitals hold 9.77 electrons, and dxy + dx²−y² − (dxz + dyz)/2 − dz² is +0.02, with z along the axis of Vzz. These counts move charge from anions to cations, so they compare only between sites with like neighbours, and to about 0.03 electron. A positive imbalance makes Vzz more positive, but uneven p orbitals, which aren't counted, often outweigh it.", "At Sr and Ga, a coarser mesh of k-points may change the gradient by up to a quarter, or by 0.04 × 10²¹ V/m² where it is small.", "Where the asymmetry is near 1, Vzz's sign and axis say little."]}, "run_times": {"this_property": ["r²SCAN single point with electric field gradients, 2 runs (19 atoms): 47 s (864 k-points) and 55 s (400 k-points) on 16 vCPUs (Intel Xeon).", "r²SCAN single point (19 atoms, 400 k-points): 41 s on 16 vCPUs (Intel Xeon).", "Together these used 38 vCPU-minutes."]}}